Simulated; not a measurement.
{"formula": "Hf4CoAg", "space_group": "P4/mmm", "property": "plasma frequency and Fermi velocity", "method": {"name": "r²SCAN", "program": "The DFT code and BoltzTraP2 26.3.1", "known_error": "In our tests on 28 metals, its plasma frequencies missed the measured ones by 13% in the median and were mostly too high, most of all in the magnets Fe and FeSn, at 1.7 and 2.6 times the measured."}, "notes": ["BoltzTraP2 interpolated the bands from 1587 irreducible k-points. The sums over the Fermi surface are at 300 K, without spin–orbit coupling. The plasma frequency is Drude's, unscreened. All electrons are taken to have one mean free path λ, which isn't calculated. Correlations that make electrons heavier are left out.", "These are the figures of the magnetic order that is given, and can change much with that order.", "The remaining notes are on the crystal's structure and ground state.", "r²SCAN puts the magnetic metals Cr, Fe and Co too low in energy beside many of their compounds, so one that has been made can seem unstable, most of all where that element is among its competing phases.", "r²SCAN can give a metal moments that are too large, or that the real one lacks, and can choose the wrong order."], "caution": "The crystal's structure or ground state is in some doubt; see the notes after the results.", "structure": {"cell": {"a": 3.176, "c": 11.377}, "sites": [["Hf", "2g", 0, 0, 0.3241], ["Hf", "2h", 0.5, 0.5, 0.1413], ["Co", "1a", 0, 0, 0], ["Ag", "1d", 0.5, 0.5, 0.5]], "relaxed_in": "r²SCAN", "starting_structure": "a calculated one, made by putting other elements into a structure from the Materials Project or the Crystallography Open Database and relaxing it with the learned potential PET-OMat"}, "values": {"plasma_frequency_eV": 3.17, "rms_fermi_velocity_1e5_m_per_s": 3.7, "resistivity_times_mean_free_path_1e-16_ohm_m2": 20.9, "lowest_plasma_frequency_eV": 1.58, "highest_plasma_frequency_eV": 3.72, "resistivity_times_mean_free_path_along_best_axis_1e-16_ohm_m2": 14.9, "resistivity_times_mean_free_path_along_worst_axis_1e-16_ohm_m2": 107}, "ground_state": {"method": "r²SCAN", "program": "dft", "energy_above_hull_meV_per_atom": 22, "magnetic_order": "antiferromagnetic", "kind_of_order_is_decided_in_this_method": false}, "notes_on_the_results": {"notes": ["The plasma frequency is 3.72 eV in the ab plane and 1.58 along c, with a root mean square of 3.17. On their own k-mesh, these sums have 0.54 states per eV and atom at the Fermi level.", "The resistivity times λ is 14.9 × 10⁻¹⁶ Ω m² in the ab plane and 107 along c, with a harmonic mean of 20.9.", "The remaining notes are on the crystal's structure and ground state.", "The magnetic order is undecided, since the lowest states are too close to rank with confidence."]}, "run_times": {"this_property": ["r²SCAN single point with band energies, 11 runs (12 atoms, 484 k-points, spin-polarised): from 43 s (bands at 108 k-points) to 1.8 min (bands at 320 k-points) on 16 vCPUs (AMD EPYC), summing to 14 min.", "BoltzTraP2, band interpolation and Boltzmann transport, 5 runs (12 atoms, 18 bands): from 5 s (55 irreducible k-points) to 19 s (1,587 irreducible k-points) on 4 vCPUs (AMD EPYC), summing to 52 s.", "Together these used 3.9 vCPU-hours."]}}